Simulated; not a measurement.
{"formula": "Ni3Al7", "space_group": "Im-3m", "property": "surface energy and work function", "of": {"face": "(1 1 0)", "terminations": ["Al, with Ni at 0.89 Å beneath it as cut", "Ni, with Al at 0.17 Å beneath it as cut"]}, "method": {"name": "r²SCAN on a slab", "program": "dft", "known_error": "In our r²SCAN tests, work functions were 0.2 eV too low on average and up to 0.7 (37 faces of 16 crystals), and five elements' mean surface energies within 21% of measurement; compounds' are untested."}, "notes": ["The slab has no spin, so any moment that Ni would take up at the face is left out.", "The surface stress is rough: in our test on one face of a metal, it went from 0.8 to 1.9 N/m with the mesh and the thickness.", "The slab's two sides differ, so its energy and stress are their means, and any pair of numbers is in the order of the terminations.", "The slab is bare and stoichiometric. A learned potential (PET-OMat) chose its cut and starting positions, from which r²SCAN relaxed it, with its middle held. A reconstruction may have been missed, and no other thickness was tried."], "values": {"mean_surface_energy_J_per_m2": 1.63, "work_function_eV": [4.34, 4.42], "mean_tensile_surface_stress_averaged_over_directions_N_per_m": 0.7, "outer_atoms_move_out_from_slab_middle_A": [{"Al": -0.39}, {"Ni": -0.09}]}, "structure": {"cell": {"a": 8.31}, "sites": [["Ni", "12e", 0.3488, 0, 0], ["Al", "12d", 0.25, 0, 0.5], ["Al", "16f", 0.1598, 0.1598, 0.1598]], "relaxed_in": "r²SCAN", "starting_structure": "a calculated one from the Alexandria database", "slab": {"atoms": 40, "thickness_A": 11.8, "surface_cell": {"a": 7.2, "b": 7.2, "gamma": 109.5}}}, "ground_state": {"method": "r²SCAN", "program": "dft", "energy_above_hull_meV_per_atom": 34, "magnetic_order": "none"}, "notes_on_the_results": {"notes": ["The cut breaks 16.4 Ni–Al (2.43 Å), 12.3 Al–Al (2.60 to 2.94 Å) and 4.1 Ni–Ni (2.51 Å) bonds per nm², for the two new faces together.", "Another cut of this face gives 1.59 J/m²."]}, "run_times": {"this_property": ["The learned potential PET-OMat, first guess at the structure, which DFT may not use (20 atoms): 8 s on 4 vCPUs (Intel Xeon).", "The learned potential PET-OMat, screening and relaxations of candidate slabs, 4 runs: from 66 s (at most 112 atoms, 1 face) to 4.5 min (at most 112 atoms, 6 faces) on 16 vCPUs, summing to 9.3 min.", "r²SCAN relaxation in a fixed cell, 5 runs (cell with vacuum): from 34 s (100 atoms, 16 k-points, 5 steps) to 2.5 min (60 atoms, 25 k-points, 7 steps) on 16 vCPUs, summing to 6.8 min.", "r²SCAN single point, 2 runs: 53 s (20 atoms, 784 k-points) and 2.2 min (100 atoms, 25 k-points, cell with vacuum) on 4 vCPUs.", "r²SCAN single point, 7 runs: from 17 s (20 atoms, 700 k-points) to 2.1 min (60 atoms, 49 k-points, cell with vacuum) on 16 vCPUs, summing to 6.7 min.", "Together these used 6.3 vCPU-hours.", "These runs were for 5 cuts of its faces together."]}}